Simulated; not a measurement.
{"formula": "Sc5As4Te", "space_group": "Immm", "property": "Raman spectrum", "method": {"name": "harmonic modes at Γ, from force constants by perturbation theory in r²SCAN", "program": "The DFT code, with our own scripts for the modes and their symmetries", "known_error": "In our tests on 8 metals, half of 23 measured Raman lines were met within 2.1%, but three were 13 to 15% off."}, "notes": ["Only a few kinds of bond are examined in naming a mode's motion, so it may also stretch others.", "The lines' areas aren't calculated.", "The k-points can move a metal's low modes far: in our tests a denser mesh raised one by half in one metal, and made a large imaginary one real in another.", "The values leave out spin–orbit coupling."], "caution": "Some of these results are doubtful; see the notes after them.", "values": {"lines_allowed_by_symmetry": 12, "strongest_line_cm-1": null, "strongest_line_percent_of_area": null, "strongest_line_efficiency_1e-9_per_cm_per_sr": null, "total_efficiency_1e-9_per_cm_per_sr": null, "lines": [{"frequency_cm-1": 85, "symmetry": "B3g", "kinetic_energy_and_motion": "As 56%, Sc 44%"}, {"frequency_cm-1": 125, "symmetry": "B2g", "kinetic_energy_and_motion": "As 58%, Sc 42%"}, {"frequency_cm-1": 130, "symmetry": "B2g", "kinetic_energy_and_motion": "As 64%, Sc 36%"}, {"frequency_cm-1": 132, "symmetry": "B3g", "kinetic_energy_and_motion": "As 60%, Sc 40%"}, {"frequency_cm-1": 139, "symmetry": "Ag", "kinetic_energy_and_motion": "As 63%, Sc 37%"}, {"frequency_cm-1": 169, "symmetry": "Ag", "kinetic_energy_and_motion": "As 80%, Sc 20%"}, {"frequency_cm-1": 200, "symmetry": "B3g", "kinetic_energy_and_motion": "Sc 56%, As 44%; stretches Sc–As"}, {"frequency_cm-1": 206, "symmetry": "B2g", "kinetic_energy_and_motion": "Sc 63%, As 37%; stretches Sc–As"}, {"frequency_cm-1": 218, "symmetry": "B3g", "kinetic_energy_and_motion": "Sc 59%, As 41%; stretches Sc–As"}, {"frequency_cm-1": 238, "symmetry": "Ag", "kinetic_energy_and_motion": "Sc 69%, As 31%; stretches Sc–As"}, {"frequency_cm-1": 241, "symmetry": "B2g", "kinetic_energy_and_motion": "Sc 59%, As 41%; stretches Sc–As"}, {"frequency_cm-1": 260, "symmetry": "Ag", "kinetic_energy_and_motion": "Sc 73%, As 27%"}], "optical_modes_by_where_symmetry_allows_them": {"Raman": "4Ag + 4B2g + 4B3g", "infrared": "5B1u + 5B2u + 5B3u"}}, "structure": {"cell": {"a": 3.915, "b": 5.574, "c": 19.673}, "sites": [["Sc", "2a", 0, 0, 0], ["Sc", "4i", 0, 0, 0.1982], ["Sc", "4i", 0, 0, 0.3873], ["As", "4j", 0.5, 0, 0.0997], ["As", "4j", 0.5, 0, 0.2963], ["Te", "2d", 0.5, 0, 0.5]], "relaxed_in": "r²SCAN", "starting_structure": "a calculated one from the Alexandria database"}, "ground_state": {"method": "r²SCAN", "program": "dft", "energy_above_hull_meV_per_atom": 31, "magnetic_order": "none"}, "notes_on_the_results": {"notes": ["In r²SCAN the crystal has no gap, so any laser would be in resonance.", "A separate calculation of its harmonic spectrum, by frozen waves, found no imaginary mode at its own wavevectors."]}, "run_times": {"this_property": ["r²SCAN DFPT Γ-point phonons with their ground state (10 atoms, 400 k-points): 18 min on 16 vCPUs (AMD EPYC)."]}}